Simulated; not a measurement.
{"formula": "CaMnP2O7", "space_group": "P2_1/c", "property": "relaxed structure and formation energy", "method": {"name": "r²SCAN+U (U = 1.7 eV on Mn)", "program": "dft", "known_error": "On oxides and halides with a U in our tests, it missed measured formation enthalpies by 0.03 eV per atom and volumes by 1% on average. Its competing phases and elements may have used any of our builds. Put on one zero, their energies agreed within 0.13 meV per atom in nine of ten, but about one magnetic run in fifty ended in another state."}, "notes": ["A learned potential took the relaxation's first steps, and DFT finished it. No distortion of lower symmetry was looked for, except any that an order of spins or orbitals brings, so the crystal may be unstable against one.", "The hull is built from a list of measured and predicted phases of these elements, in the same method. Most of those were relaxed by a learned potential and then loosely by DFT, which in a few left the potential's cell as it was.", "The energies of the metals with a U, and of O₂, F₂ and Cl₂, each have a shift that is fitted to measured formation enthalpies.", "A label such as P1 counts that element's sites, in the structure's order.", "The formation energy is relative to fcc Ca, Mn's fitted energy, black P (measured enthalpies usually start from red P or else from white P, which lies higher) and O₂'s fitted energy.", "In our tests on oxides of divalent Mn or Ni, the gap in r²SCAN with a U was mostly too narrow, by up to 1.8 eV.", "r²SCAN+U can choose the wrong magnetic order, or give one to a crystal that really has none."], "caution": "Some of these results are doubtful; see the notes after them.", "values": {"formation_energy_eV_per_atom": -2.766, "energy_above_hull_meV_per_atom": 18, "band_gap_eV": 4.65, "gap_is_direct": false, "least_direct_gap_eV": 4.69, "density_g_per_cm3": 3.33, "volume_Å3_per_atom": 12.17, "magnetic_order": "antiferromagnetic", "kind_of_order_is_decided_in_this_method": true, "net_moment_μB_per_formula_unit": 0.0, "dimensions_of_bonding": 3, "is_polar": false, "nearest_neighbours_Å": {"P–O": 1.52, "Mn–O": 2.16, "Ca–O": 2.29}, "neighbours": {"Ca": "6 O at 2.29 to 2.48 Å [1 more O at 3.15 Å]", "Mn": "6 O at 2.16 to 2.23 Å [MnO₆ octahedron, angles 78 to 114°]", "P1 and P2": "4 O at 1.52 to 1.60 Å", "O1, O2, O3 and O5": "1 P at 1.52 to 1.53 Å, 1 Mn at 2.18 to 2.23 Å and 1 Ca at 2.30 to 2.46 Å", "O4": "2 P at 1.60 Å (158° apart)", "O6": "1 P at 1.52 Å and 2 Ca at 2.29 and 2.48 Å", "O7": "1 P at 1.53 Å and 2 Mn at 2.16 and 2.23 Å"}, "shortest_distances_of_other_pairs_Å": {"Mn–Mn": 3.4, "Ca–Mn": 3.4, "Ca–Ca": 3.6}, "lowest_mixture_of_other_formulas": [{"formula": "Ca2P2O7", "space_group": "P4_1", "share_of_atoms": 0.5, "formation_energy_eV_per_atom": -3.098}, {"formula": "Mn2P2O7", "space_group": "C2/m", "share_of_atoms": 0.5, "formation_energy_eV_per_atom": -2.459}], "energy_above_that_mixture_meV_per_atom": 12}, "measured": ["Measured on CaMnP2O7 (P-1): volume 11.81 Å³/atom (diffraction)."], "structure": {"cell": {"a": 7.376, "b": 8.848, "c": 9.165, "beta": 116.42}, "sites": [["Ca", "4e", 0.2397, 0.0552, 0.3835], ["Mn", "4e", 0.2615, 0.0608, 0.8776], ["P", "4e", 0.0325, 0.7497, 0.4692], ["P", "4e", 0.4616, 0.7378, 0.2718], ["O", "4e", 0.0125, 0.1078, 0.635], ["O", "4e", 0.0486, 0.6083, 0.3818], ["O", "4e", 0.1102, 0.2329, 0.9533], ["O", "4e", 0.2499, 0.7108, 0.1149], ["O", "4e", 0.3854, 0.2443, 0.2968], ["O", "4e", 0.4568, 0.6178, 0.8596], ["O", "4e", 0.4839, 0.5973, 0.3758]], "relaxed_in": "r²SCAN+U (U = 1.7 eV on Mn)", "before_relaxation": {"source": "a calculated one from the Alexandria database", "space_group": "P2_1/c", "cell": {"a": 7.443, "b": 8.952, "c": 9.278, "beta": 116.33}, "sites": [["Ca", "4e", 0.2398, 0.0562, 0.3803], ["Mn", "4e", 0.2611, 0.062, 0.8779], ["P", "4e", 0.0336, 0.7494, 0.4701], ["P", "4e", 0.4609, 0.7387, 0.2728], ["O", "4e", 0.0078, 0.1092, 0.6341], ["O", "4e", 0.0492, 0.6075, 0.384], ["O", "4e", 0.1116, 0.2345, 0.9546], ["O", "4e", 0.2489, 0.7131, 0.1173], ["O", "4e", 0.3867, 0.2452, 0.2961], ["O", "4e", 0.4573, 0.6179, 0.8612], ["O", "4e", 0.4824, 0.5977, 0.3752]]}}, "notes_on_the_results": {"notes": ["Through its 6 O, Ca shares edges with 1 Ca and 2 Mn, and corners with 6 P. Through its 6 O, Mn shares edges with 2 Ca and 1 Mn, and corners with 6 P. Through its 4 O, each P shares corners with 3 Ca, 3 Mn and 1 P (P–O–P 158°).", "The crystal lies 18 meV per atom above another structure of this formula, a measured one (COD 4030862) in space group P-1. That structure has a formation energy of −2.784 eV per atom and 11.8 Å³ per atom, and is listed with 22 atoms in its primitive cell. On its own mesh of k-points, that structure's gap is 4.6 eV in r²SCAN+U (a full calculation may find another magnetic order, and a gap that differs by about 1 eV).", "Occupations of the d shells' natural orbitals, out of 1 for each spin, with U = 1.7 eV on Mn: Mn, majority 1.00 × 3, 0.99 × 2 and minority 0.08, 0.07, 0.03, 0.02 × 2.", "The band gap is indirect, from the zone-boundary point k = (0.5, 0.5, 0) to Γ. The least direct gap lies at Γ. Here k is in the reciprocal axes of the conventional cell."]}, "run_times": {"relaxation_and_ground_state": ["The learned potential PET-OMat, first guess at the structure, which DFT may not use (44 atoms): 10 s on 4 vCPUs (AMD EPYC).", "r²SCAN+U single point, 20 runs (spin-polarised): from 7 s (44 atoms, 20 k-points, light settings) to 91 s (44 atoms, 72 k-points) on 16 vCPUs, summing to 9.1 min.", "r²SCAN+U relaxation (44 atoms, 20 k-points, spin-polarised, 7 steps): 51 s on 16 vCPUs (Intel Xeon).", "r²SCAN+U single point with band energies, 2 runs (44 atoms, 72 k-points, spin-polarised): 31 s (bands at 16 k-points) and 3.2 min (bands at 81 k-points) on 16 vCPUs.", "Together these used 3.7 vCPU-hours."]}}